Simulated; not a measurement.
{"title": "A matched pair for the selective deposition of Ru: Ru(EtCp)₂, with OctSH as the inhibitor, on Ru(0001) and on Si₃N₄", "precursor": "Ru(EtCp)₂ [bis(ethylcyclopentadienyl)ruthenium]", "inhibitor": "OctSH [1-octanethiol]", "co-reactant": "H₂ [hydrogen]", "series": ["Selective deposition: Ru(EtCp)₂ [bis(ethylcyclopentadienyl)ruthenium], after each inhibitor, on two surfaces. The first is bare Ru(0001), and the second is amorphous Si₃N₄ with 4.3 NH₂ and 4.3 NH per nm²"], "method": "Plane-wave PAW DFT, on periodic slabs. Learned potentials quenched any glass and proposed the poses and paths, and r²SCAN+rVV10 refined the lowest, so it gives the structures, bond lengths and charges. The other functionals' energies are single points on those structures, with hybrids only where the slab has a gap. A lower pose or path may exist, and only a few sorts of first reaction were searched. On a layer those were up to three sorts at what is left of the surface, and one attack on the inhibitor.", "known_errors": "Such calculations failed our test of whether they predict a measured selectivity. A kinetic rule, which we fixed beforehand, turned their energies into a call of growth on one surface, on the other, or with no selectivity. It was right for 22 of 50 published cases (44%), where always saying “no selectivity” is right for 25. Of the 25 selective cases it got 6 and had 3 backwards, and it called 9 of the other 25 selective. Where all the functionals agreed it was right for 19 of 38. On 24 further cases it got 11, as does that same guess. This tests the slabs, the energies and that rule together, and says nothing of any one energy's accuracy. The simpler comparisons of rates that are given here weren't tested themselves, and neither they nor the methods' agreement should be read as a forecast of whether or where a film grows. Each surface is one small, ideal patch, which is taken to stay as it is. A rate is that of the most reactive site that was found, however scarce, so a face with few such sites can seem as reactive as one with many. Steps, grain boundaries, dirt, later reactions, the precursor's decomposition in the gas and the growth of nuclei are left out, so a ratio of first steps' rates isn't a film's selectivity. This method's transition states missed our check against measurements: r²SCAN+rVV10 put 18 of 19, mostly of small molecules on silicon and metals, lower against the gas than experiments do, and was off by 0.38 eV on average (76% of their mean size, or 3.7 decades in a rate at 250 °C), and rev-vdW-DF2 by 0.30 eV (59%). A second check judged r²SCAN+rVV10's mean errors by pass marks that we fixed beforehand. Its measurements are mostly of small molecules, and its desorptions mostly of weakly bound ones, near 200 K. The 55 free-energy barriers to desorption from metals were 22% off, mostly too high, which passes, but is no better than guessing one value for all (rev-vdW-DF2 was 30% off, mostly too low, and misses). Without Au and Ag r²SCAN+rVV10's error is 32%, which would miss. The 31 on bare oxides and graphite were 18% off, which passes (rev-vdW-DF2 was 29% off, and misses). The 20 prefactors of desorption were 1.5 decades off, mostly too high, which only just passes, but is no better than guessing one value for all. The 16 free-energy barriers to a first reaction on metals were 26% off, mostly too low, which misses (rev-vdW-DF2 was 26% off, mostly too low, and misses). The 14 free-energy barriers to a layer's decomposition on metals were 51% off, mostly too high, which misses, and is no better than guessing one value for all (rev-vdW-DF2 was 50% off, and misses). The worst was four times too high, in a perfect layer that left its fragments no free site, and 3 more layers gave no value. The 10 chances that a precursor reacts at a collision were 4.2 decades off, too high in 8, which misses, and is no better than guessing one value for all (rev-vdW-DF2 was 4.0 decades off, too high in 8, and misses). About half of those references are our estimates from the dose that saturates a face, whereas the calculation is for its best site. The 12 chances that H₂ or CH₄ reacts at a collision with a metal were 1.6 decades off, too high in 12, which passes (rev-vdW-DF2 was 1.0 decades off, too high in 10, and passes). The 43 full layers' densities were 27% off, which misses. On metals the outcome was right for 42 of 43 molecules that react on heating, and 18 of 27 that leave whole, which misses. Another 5 of its slowest cases hadn't ended. No rate was checked for a precursor of Mo, Ru or Hf, on a native oxide, or for any precursor on a layer. The Si₃N₄ slab isn't in its lowest form. The values here count from the slab as it was prepared, unless they say otherwise.", "definitions": "Energies are electronic ones, in eV, with no zero-point term. A binding energy, a top and a reaction energy count from the surface and the molecule apart, and are negative where they lie lower. A reaction's top is its highest saddle, or what stands in for one, and its products may lie higher still. Its barrier is that top above the whole molecule's bound state, as it's given. No barrier was searched between that state and the gas or a path's start, so the desorption barrier is taken as the binding's size. A reaction's values are those of the site where its path was followed, and its product may lie lower at another. A table of the fastest reaction's rates takes each method's own fastest at each temperature. But on a layer each reaction's way in from the gas was followed too, and gives the top where it's the harder step. A layer's loss counts from the intact layer, with any co-reactant apart. It's that of one of the better-held molecules, so a weaker one may go sooner, and the last ones later. A method that has no value for it is given r²SCAN+rVV10's in the fates. Those and the uptakes are a freshly dosed layer's, before any co-reactant. A star marks what is bound to the surface, and ·H a molecule or ligand that has taken up a hydrogen.", "rates": {"about": "Rates are by transition-state theory, from each named method's energies on r²SCAN+rVV10's structures, with a value for each temperature. The spread is the range of the methods' logarithms. rev-vdW-DF2 and optB88-vdW are close kin, so their agreement shows little. Gases are ideal, with their translation, rigid rotation, symmetry number and spin. Calculated vibrations are r²SCAN+rVV10's harmonic ones, of the whole molecule and of the surface's light atoms that it engages. A small imaginary one counts as real, and any under 50 cm⁻¹ is raised to that. Estimated vibrations come from a rule of ours, which turns a gas's rigid motions into soft vibrations and is fitted to calculated ones, so their prefactors are only typical ones. On 919 calculated states, most of them outside that fit, it misses the free energy's thermal part by 12% on average (about 13-fold in a rate at 280 °C), and by far more with bulky ligands, so it's shifted to match a like calculated state where there is one. For a bulky precursor that is bonded or reacting on an insulator's layer, that shift instead comes from fits of ours to how tightly its structure is held, made on about 4,000 calculated states. With each face left out in turn, they miss those states' thermal part by 5% on average (about threefold in a rate at 250 °C). They're less sure in the most crowded states, and at a top that is no saddle. On a conductor's layer the same fits are used, and are less sure, since they were made on insulators. They're corrected there by half of their mean miss on the clean face, for that precursor or else for others. Every site is taken to cover 0.2 nm², to match the calculated one, to ignore its neighbours and to trap each molecule that strikes it while it's empty. Desorption follows from that by detailed balance. “At once” marks a constant over kT/h, about 10¹³ s⁻¹, where this theory fails and no spread is given. A reaction's rate is how fast an unreacted site is converted for good, if that were its only reaction. A product can fall back until its by-product leaves, or until a further step uses it up, which is assumed to take a second. Only the time that a site spends unreacted is counted, so a rate can exceed that step's. A reaction with no barrier, whose product lies below the bound molecule, is taken straight from the gas, with no wait as that molecule, so its rate is an upper limit. A layer's group that leaves as a molecule counts as lost only once it's in the gas. An H atom that splits off an arriving molecule on a metal is assumed not to return. The rate includes the wait for a molecule, so it can't exceed the collisions, and methods that all reach that limit may still differ on the barrier. Tunnelling, other conformers and a weakly bound molecule's free gliding are left out, so the spread isn't the whole error. These are single steps on an ideal face, and not rates of growth.", "celsius": [150, 250, 350], "pressures_Pa": {"precursor": 10, "inhibitor": 100, "co-reactant": 100}}, "surfaces": {"Ru(0001)": {"is": "bare Ru(0001)", "work_function_eV": {"r²SCAN+rVV10": 5.15}}, "Si₃N₄": {"is": "amorphous Si₃N₄ with 4.3 NH₂ and 4.3 NH per nm²", "note": "This is one patch of 1.2 nm² of one glass, whose sites differ from each other and from other patches'. Its top has tetrahedra that share an edge, which may be unusually reactive.", "slab's_band_edges_from_the_vacuum_eV": {"r²SCAN+rVV10": {"highest_filled": -4.53, "lowest_empty": -0.76}, "HSE06-D3(BJ)": {"highest_filled": -5.15, "lowest_empty": -0.75}}}}, "precursor_on_the_clean_surfaces": {"Ru(0001)": {"cell": "1.01 nm², 64 atoms before the gas, 3×3 k-points and 510 eV", "doubts": ["Some of these results are doubtful; see the notes after them."], "whole_molecule": {"held_by": "3 bonds between its Ru and the face's Ru and 5 bonds between its C and the face's Ru", "shortest_distances_Å": {"its Ru to the face's Ru": 2.56, "its C to the face's Ru": 2.14}, "its_most_stretched_bond": "Ru–C, by 114%", "bader_charge_of_the_bound_molecule_e": -0.38, "binding_energy_eV": {"r²SCAN+rVV10": -3.15, "rev-vdW-DF2": -2.7, "optB88-vdW": -2.62, "spread": "0.53 eV (17%)"}, "vibrations": "calculated", "desorption": {"log10_prefactor_per_second_at_250_C": 18.1, "log10_rate_constant_per_second": {"r²SCAN+rVV10": [-20.3, -13.0, -8.0], "rev-vdW-DF2": [-15.0, -8.6, -4.3], "optB88-vdW": [-14.0, -7.9, -3.7], "spread": [6.3, 5.1, 4.3]}}}, "fastest_reaction_by_r²SCAN+rVV10_at_250_C": {"equation": "Ru(EtCp)₂ → C₁₄H₁₇Ru* + H*, by C–H scission", "doubts": ["Its top is the highest structure on the lowest way through all that DFT's search calculated, and may be no true saddle.", "Some of these results are doubtful; see the notes after them."], "sort": "scission of one of its C–H bonds", "lengths_at_its_top_Å": {"C–H, parting": 1.44}, "bader_charge_of_the_gas's_atoms_at_its_end_e": -0.59, "reaction_energy_eV": {"r²SCAN+rVV10": -3.94, "rev-vdW-DF2": -3.44, "optB88-vdW": -3.31, "spread": "0.63 eV (16%)"}, "vibrations": "calculated", "log10_prefactor_per_second_at_250_C": 13.0, "notes_on_the_results": {"doubts": ["An approximate top stands in for its transition state, so its rate is rough.", "On its path the molecule comes near its periodic image, so the values include that contact."]}}, "other_reactions": [{"equation": "Ru(EtCp)₂ → Ru(EtCp)* + EtCp*", "no_result": "DFT followed it, but its top, its product or its rate was unsound, so its values are left out. As calculated it wasn't clearly faster than those that are given, though it might be."}], "notes_on_the_results": {"doubts": ["The bound molecule comes within 2.3 Å of its periodic image, so its energy includes that contact.", "The bound molecule has a bond far longer than in the gas (Ru–C, by 114%), so it's only loosely called whole. Its binding, and the barriers that count from it, are those of a molecule that has already opened or partly come apart."]}}, "Si₃N₄": {"cell": "1.16 nm², 105 atoms before the gas, 1×1 k-points and 510 eV", "doubts": ["Some of these results are doubtful; see the notes after them."], "whole_molecule": {"held_by": "no bond or hydrogen bond, going by distances", "shortest_distances_Å": {"its H to the face's Si": 2.65}, "bader_charge_of_the_bound_molecule_e": -0.01, "binding_energy_eV": {"r²SCAN+rVV10": -0.91, "rev-vdW-DF2": -0.8, "optB88-vdW": -1.08, "HSE06-D3(BJ)": -1.05, "ωB97M-V": -1.04, "spread": "0.28 eV (31%)"}, "vibrations": "calculated", "desorption": {"log10_prefactor_per_second_at_250_C": 17.6, "log10_rate_constant_per_second": {"r²SCAN+rVV10": [8.0, 9.8, 11.0], "rev-vdW-DF2": [9.3, 10.9, 12.0], "optB88-vdW": [6.0, 8.2, 9.7], "HSE06-D3(BJ)": [6.3, 8.5, 9.9], "ωB97M-V": [6.5, 8.6, 10.0], "spread": [3.3, 2.7, 2.3]}}}, "fastest_reaction_by_r²SCAN+rVV10_at_250_C": {"equation": "N–H* + Ru(EtCp)₂ → N–Ru(EtCp)* + EtCpH", "doubts": ["Some of these results are doubtful; see the notes after them."], "sort": "exchange of its EtCp with the face's N–H", "lengths_at_its_top_Å": {"N–H, parting": 1.43, "H–C, forming": 1.29, "Ru–N, forming": 2.11}, "reaction_energy_with_the_by_product_in_the_gas_eV": {"r²SCAN+rVV10": 1.74, "rev-vdW-DF2": 1.67, "optB88-vdW": 1.47, "HSE06-D3(BJ)": 1.69, "ωB97M-V": 1.82, "spread": "0.35 eV (20%)"}, "desorption_barrier_of_the_by_product_eV": {"r²SCAN+rVV10": 0.66, "rev-vdW-DF2": 0.56, "optB88-vdW": 0.74, "HSE06-D3(BJ)": 0.54, "ωB97M-V": 0.48, "spread": "0.26 eV (39%)"}, "vibrations": "calculated", "log10_prefactor_per_second_at_250_C": 12.3, "notes_on_the_results": {"doubts": ["A stretch of its way has no located saddle, and a higher one may lie there.", "A path with a saddle 0.18 eV lower was passed over, for its poorer product or its other stages."]}}, "notes_on_the_results": {"doubts": ["The bound molecule comes within 2.7 Å of its periodic image, so its energy includes that contact."]}}}, "inhibitor_on_the_clean_surfaces": {"Ru(0001)": {"cell": "1.57 nm², 100 atoms before the gas, 3×3 k-points and 510 eV", "doubts": ["Some of these results are doubtful; see the notes after them."], "whole_molecule": {"held_by": "2 bonds between its S and the face's Ru", "shortest_distances_Å": {"its S to the face's Ru": 2.3}, "bader_charge_of_the_bound_molecule_e": -0.07, "binding_energy_eV": {"r²SCAN+rVV10": -2.66, "rev-vdW-DF2": -2.24, "optB88-vdW": -2.25, "spread": "0.42 eV (16%)"}, "vibrations": "calculated", "desorption": {"log10_prefactor_per_second_at_250_C": 20.3, "log10_rate_constant_per_second": {"r²SCAN+rVV10": [-11.7, -5.6, -1.4], "rev-vdW-DF2": [-6.7, -1.5, 1.9], "optB88-vdW": [-6.8, -1.6, 1.9], "spread": [5.0, 4.1, 3.3]}}}, "fastest_reaction_by_r²SCAN+rVV10_at_250_C": {"equation": "OctSH → C₈H₁₇S* + H*, by S–H scission", "doubts": ["Some of these results are doubtful; see the notes after them."], "sort": "scission of its S–H bond", "bader_charge_of_the_gas's_atoms_at_its_end_e": -0.61, "vibrations": "calculated", "notes_on_the_results": {"doubts": ["No barrier was found on the path to its product, so its rate is an upper limit.", "Its reaction energy is that of a lower form of the product, to which no way was calculated."]}}, "other_reactions": [{"equation": "OctSH → C₈H₁₇S* + H*, by C–H scission", "doubts": ["Some of these results are doubtful; see the notes after them."], "notes_on_the_results": {"doubts": ["Its reaction energy is that of a lower form of the product, to which no way was calculated."]}}], "notes_on_the_results": {"doubts": ["The bound molecule comes within 2.2 Å of its periodic image, so its energy includes that contact."]}}, "Si₃N₄": {"cell": "2.33 nm², 210 atoms before the gas, 1×1 k-points and 510 eV", "whole_molecule": {"held_by": "1 hydrogen bond between its H and the face's N and 1 hydrogen bond between its S and the face's H", "shortest_distances_Å": {"its H to the face's N": 2.0, "its S to the face's H": 2.45}, "bader_charge_of_the_bound_molecule_e": -0.05, "binding_energy_eV": {"r²SCAN+rVV10": -1.03, "rev-vdW-DF2": -0.96, "optB88-vdW": -1.23, "HSE06-D3(BJ)": -1.2, "ωB97M-V": -1.08, "spread": "0.27 eV (26%)"}, "vibrations": "calculated", "desorption": {"log10_prefactor_per_second_at_250_C": 19.3, "log10_rate_constant_per_second": {"r²SCAN+rVV10": [8.1, 10.2, 11.7], "rev-vdW-DF2": [9.0, 11.0, 12.3], "optB88-vdW": [5.8, 8.4, 10.1], "HSE06-D3(BJ)": [6.1, 8.7, 10.4], "ωB97M-V": [7.6, 9.8, 11.3], "spread": [3.2, 2.6, 2.2]}}}, "fastest_reaction_by_r²SCAN+rVV10_at_250_C": {"equation": "NH₂* + OctSH → C₈H₁₇S* + NH₃", "sort": "condensation of its S–H with the face's N–H group", "lengths_at_its_top_Å": {"S–H, parting": 2.28, "H–N, forming": 1.03, "Si–S, forming": 2.82}, "reaction_energy_with_the_by_product_in_the_gas_eV": {"r²SCAN+rVV10": -0.42, "rev-vdW-DF2": -0.42, "optB88-vdW": -0.61, "HSE06-D3(BJ)": -0.62, "ωB97M-V": -0.49, "spread": "0.20 eV (48%)"}, "desorption_barrier_of_the_by_product_eV": {"r²SCAN+rVV10": 0.53, "rev-vdW-DF2": 0.5, "optB88-vdW": 0.55, "HSE06-D3(BJ)": 0.54, "ωB97M-V": 0.53, "spread": "0.05 eV (9%)"}, "vibrations": "calculated", "log10_prefactor_per_second_at_250_C": 11.8}, "other_reactions": [{"equation": "OctSH → C₈H₁₇S* + H*, by S–H scission, opening one of the face's Si–N bonds", "notes_on_the_results": {"doubts": ["At 250 °C its product mostly falls back."]}}]}}, "inhibitor_layers": {"Ru(0001)": {"form": "a layer of C₈H₁₇S from OctSH, held by S–Ru bonds (OctSH → C₈H₁₇S* + ½ H₂)", "molecules_in_the_cell": 9, "molecules_per_nm2": 5.7, "height_Å": 13.1, "bonds_to_the_face": {"S–Ru": {"for_each_molecule": 3.0, "mean_Å": 2.38}}, "share_of_the_face_hidden_from_above": 0.99, "widest_opening_from_above_Å": 0.4, "widest_opening_with_one_missing_Å": 2.5, "energy_of_adding_the_first_eV": {"r²SCAN+rVV10": -3.48, "rev-vdW-DF2": -3.05, "optB88-vdW": -3.08, "spread": "0.43 eV (12%)"}, "loss_by_heat": {"equation": "C₈H₁₇S* → C₈H₁₇* + S*", "doubts": ["Some of these results are doubtful; see the notes after them."], "reaction_energy_eV": {"r²SCAN+rVV10": 0.49, "rev-vdW-DF2": 0.42, "optB88-vdW": 0.37, "spread": "0.12 eV (24%)"}, "vibrations": "calculated and estimated", "log10_rate_of_crossing_its_top_per_molecule_per_second": {"r²SCAN+rVV10": [4.2, 6.0, 7.1], "rev-vdW-DF2": [5.4, 6.9, 7.9], "optB88-vdW": [5.4, 6.9, 8.0], "spread": [1.2, 0.9, 0.9]}, "notes_on_the_results": {"doubts": ["By r²SCAN+rVV10 at 250 °C its product mostly falls back, so its rate of crossing is an upper limit on its decomposing by this path.", "In C₈H₁₇S* → C₈H₁₇* + S* nothing was followed to the gas. Its products lie where the path ended, which may be far above their lowest places. So the molecule may decompose nearly as fast as it crosses that top.", "The layer is crowded, in that its weakest molecule gains 1.1 eV less than a lone one in r²SCAN+rVV10. Any one molecule's loss can relieve that, so a fast loss may only thin the layer."]}}, "loss_by_H₂": {"equation": "C₈H₁₇S* + H₂ → OctSH + H*", "doubts": ["Some of these results are doubtful; see the notes after them."], "note": "In r²SCAN+rVV10 its top is crossed far faster than this, and the rate is set by the escape of what leaves.", "reaction_energy_with_the_by_product_adsorbed_eV": {"r²SCAN+rVV10": 0.52, "rev-vdW-DF2": 0.64, "optB88-vdW": 0.72, "spread": "0.20 eV (38%)"}, "reaction_energy_with_the_by_product_in_the_gas_eV": {"r²SCAN+rVV10": 2.8, "rev-vdW-DF2": 2.68, "optB88-vdW": 3.17, "spread": "0.49 eV (17%)"}, "vibrations": "calculated", "log10_rate_per_molecule_per_second": {"r²SCAN+rVV10": [-23.6, -16.1, -11.8], "rev-vdW-DF2": [-21.1, -15.0, -10.9], "optB88-vdW": [-26.8, -19.6, -14.8], "spread": [5.7, 4.6, 3.9]}, "notes_on_the_results": {"doubts": ["This is of H₂'s binding. No bound state of the whole molecule was found.", "The layer is crowded, in that its weakest molecule gains 1.1 eV less than a lone one in r²SCAN+rVV10. Any one molecule's loss can relieve that, so a fast loss may only thin the layer."]}}}, "Si₃N₄": {"form": "a layer of C₈H₁₇S from OctSH, held by S–Si bonds, in place of some of the face's NH₂ (OctSH + NH₂* → C₈H₁₇S* + NH₃)", "molecules_in_the_cell": 4, "molecules_per_nm2": 3.4, "height_Å": 8.1, "bonds_to_the_face": {"S–Si": {"for_each_molecule": 1.0, "mean_Å": 2.15}}, "share_of_the_face_hidden_from_above": 0.98, "widest_opening_from_above_Å": 0.9, "widest_opening_with_one_missing_Å": 1.9, "face's_protons_left_in_the_cell": {"N–H": 7}, "energy_of_adding_the_first_eV": {"r²SCAN+rVV10": -0.71, "rev-vdW-DF2": -0.7, "optB88-vdW": -0.92, "HSE06-D3(BJ)": -0.94, "ωB97M-V": -0.79, "spread": "0.24 eV (34%)"}, "notes_on_the_results": {"doubts": ["By r²SCAN+rVV10 this form wouldn't be taken up in 100 s at 100 Pa and then stay for a second, between 100 and 300 °C, so the layer may not form."]}}}, "precursor_on_a_full_layer": {"Ru(0001)": {"note": "These take the layer as given, though r²SCAN+rVV10 doesn't show it to stay at 150 or 250 or 350 °C.", "cell": "1.57 nm², with 334 atoms in the slab and its layer, 2×2 k-points and a cutoff of 510 eV", "not_searched": ["The clean face's reaction Ru(EtCp)₂ → Ru(EtCp)* + EtCp* wasn't searched here."], "whole_molecule": {"held_by": "no bond or hydrogen bond, going by distances", "shortest_distances_Å": {"its H to an inhibitor's H": 2.23}, "height_of_its_Ru_above_the_undisturbed_layer's_highest_heavy_atom_Å": 3.6, "bader_charge_of_the_bound_molecule_e": 0.01, "binding_energy_eV": {"r²SCAN+rVV10": -0.45, "rev-vdW-DF2": -0.38, "optB88-vdW": -0.61, "spread": "0.23 eV (51%)"}, "vibrations": "estimated", "desorption": {"log10_rate_constant_per_second": {"r²SCAN+rVV10": ["at once", "at once", "at once"], "rev-vdW-DF2": ["at once", "at once", "at once"], "optB88-vdW": [12.3, "at once", "at once"]}}}}, "Si₃N₄": "It wasn't calculated, since this layer isn't shown to stay at any of these temperatures, by any of the methods."}, "precursor_on_a_layer_with_one_molecule_missing": {"Ru(0001)": {"note": "These take the layer as given, though r²SCAN+rVV10 doesn't show it to stay at 150 or 250 or 350 °C.", "cell": "1.57 nm², with 308 atoms in the slab and its layer, 2×2 k-points and a cutoff of 510 eV", "not_searched": ["The clean face's reaction Ru(EtCp)₂ → Ru(EtCp)* + EtCp* wasn't searched here."], "whole_molecule": {"held_by": "no bond or hydrogen bond, going by distances", "shortest_distances_Å": {"its H to an inhibitor's H": 2.22}, "height_of_its_Ru_above_the_undisturbed_layer's_highest_heavy_atom_Å": 3.5, "bader_charge_of_the_bound_molecule_e": 0.01, "binding_energy_eV": {"r²SCAN+rVV10": -0.54, "rev-vdW-DF2": -0.49, "optB88-vdW": -0.74, "spread": "0.25 eV (46%)"}, "vibrations": "estimated", "desorption": {"log10_rate_constant_per_second": {"r²SCAN+rVV10": ["at once", "at once", "at once"], "rev-vdW-DF2": ["at once", "at once", "at once"], "optB88-vdW": [10.7, 12.2, "at once"]}}}, "fastest_reaction_by_r²SCAN+rVV10_at_250_C": {"equation": "Ru(EtCp)₂ → C₁₄H₁₇Ru* + H*, by C–H scission", "doubts": ["Some of these results are doubtful; see the notes after them."], "sort": "scission of one of its C–H bonds", "lengths_at_its_top_Å": {"C–H, parting": 1.56}, "reaction_energy_eV": {"r²SCAN+rVV10": 0.64, "rev-vdW-DF2": 0.98, "optB88-vdW": 0.63, "spread": "0.35 eV (55%)"}, "vibrations": "estimated", "log10_prefactor_per_second_at_250_C": 11.0, "notes_on_the_results": {"doubts": ["By r²SCAN+rVV10 at 250 °C its H could return within a second, so its rate holds only if that H is carried off.", "Its saddle wasn't followed down to the reactants and the products.", "The search met a form of the layer that lies 0.45 eV below the one that it was given, and its energies count from that."]}}, "notes_on_the_results": {"doubts": ["The search met a form of the layer that lies 0.45 eV below the one that it was given, and its energies count from that."]}}, "Si₃N₄": "It wasn't calculated, since this layer isn't shown to stay at any of these temperatures, by any of the methods."}, "comparison": {"about": "These are calculated steps on ideal slabs, and no forecast of whether or where a film grows, even where the methods agree. A rule that we built on such steps called 22 of 50 published cases of selective deposition rightly (44%), where always saying “no selectivity” gets 25. What follows comes from the same states as the rates above. The precursor's uptake is how often an empty site gains it for at least a second. Where the bound molecule stays that long, every collision is assumed to count, less any that a calculated saddle before that state turns back. Otherwise it's the collisions times the chance of its likeliest reaction that leaves its central atom there. It has a range where a product can fall back or carry that atom off, or where the whole molecule, if it ignored its neighbours, would fill most sites but leaves within a second, as the further step that uses that state up takes a second or no time. Where r²SCAN+rVV10 has a by-product leave within that second, its calculated exit is the further step, and gives no range. By our own criterion the inhibitor stays where a lone molecule takes the layer's form within 100 s at 100 Pa, and then can't return to the gas within a second. A form that loses an H to a metal, or an acidic one to a bare metallic nitride's N or a metal's adsorbed O (whose hop to the metal is assumed), stays instead unless it's over 0.2 eV uphill in free energy, with that H adsorbed or gone as H₂ at 0.1 Pa, and always where we lack the H's energy. The layer is then taken to be complete, unless heat removes one of its molecules, or takes one over the top of a scission on a metal (other than a β hydrogen's), within a second, which may only thin it, and the precursor then has no rate. Nor has it where a form that wouldn't last crosses such a top, or loses one of two fragments other than H, sooner than it returns to the gas. Otherwise, where no form stays the surface is taken to be clean, though a few molecules may still break there, and where only another form does, whose layer wasn't calculated, the precursor has no rate. A layer is full by our own cut-off on what a further molecule gains, and a missing molecule's site is as it was before the inhibitor came. Further bonds, cross-links and reactions of a molecule's leftover ligands are left out, and only a few sorts of loss were searched. A form that has given off a by-product is assumed not to return, though on a hydroxylated oxide it might, by taking a neighbouring OH's proton.", "the_inhibitor's_fate": {"Ru(0001)": {"r²SCAN+rVV10": ["thins or decomposes", "thins or decomposes", "thins or decomposes"], "rev-vdW-DF2": ["thins or decomposes", "thins or decomposes", "thins or decomposes"], "optB88-vdW": ["thins or decomposes", "thins or decomposes", "thins or decomposes"]}, "Si₃N₄": {"r²SCAN+rVV10": ["reacts too slowly to stay", "reacts too slowly to stay", "reacts too slowly to stay"], "rev-vdW-DF2": ["reacts too slowly to stay", "reacts too slowly to stay", "reacts too slowly to stay"], "optB88-vdW": ["reacts too slowly to stay", "reacts too slowly to stay", "reacts too slowly to stay"], "HSE06-D3(BJ)": ["reacts too slowly to stay", "reacts too slowly to stay", "reacts too slowly to stay"], "ωB97M-V": ["reacts too slowly to stay", "reacts too slowly to stay", "reacts too slowly to stay"]}}, "log10_of_the_precursor's_uptake_on_Ru(0001)_over_that_on_Si₃N₄": {"without the inhibitor": {"r²SCAN+rVV10": [24.2, 20.6, 18.1], "rev-vdW-DF2": [24.3, 20.7, 18.2], "optB88-vdW": [20.4, 17.5, 15.5], "spread": [3.9, 3.2, 2.7]}}, "at_250_C": {"the inhibitor": "By r²SCAN+rVV10, on Ru(0001) the inhibitor thins or decomposes, and on Si₃N₄ it reacts too slowly to stay. On Ru(0001) heat breaks up a better-held molecule of the layer in very roughly 10^-6 s (C₈H₁₇S* → C₈H₁₇* + S*, +0.5 eV), though its fragments may rejoin. What that leaves can differ from the calculated gap. On Si₃N₄ the inhibitor would react in about 10^4.3 s, so a longer dose or a slightly lower barrier would leave some of it.", "without the inhibitor": "By r²SCAN+rVV10, on Ru(0001) the precursor binds by 3.2 eV and stays, and is assumed to be taken up at every collision, which is an upper limit, as any barrier on its way in is left out. On Ru(0001) its bound state already has a bond far longer than in the gas, and so is partly reacted. On Si₃N₄ the precursor is taken up by reacting (N–H* + Ru(EtCp)₂ → N–Ru(EtCp)* + EtCpH), at under 10^-10 s⁻¹. On Si₃N₄ part of that reaction's way has no calculated top, so the rate may be too high. On Si₃N₄ that reaction may have an easier way than the one that is given, so the rate may be too low. Its calculated uptake is at least tenfold faster on Ru(0001) by all 3 methods."}}, "run_times": {"about": "Measured hours of all the calculations that this pair draws on, most of which other records share. A card is a GPU.", "programs": ["dft", "dft", "PET-MAD-S 1.6.0", "dft-python", "simple-dftd3 1.7"], "r²SCAN+rVV10": {"core_hours": 3472.0, "card_hours": 0.31}, "rev-vdW-DF2": {"core_hours": 395.07}, "optB88-vdW": {"core_hours": 373.02}, "HSE06-D3(BJ)": {"core_hours": 49.68, "card_hours": 0.03}, "ωB97M-V": {"core_hours": 127.12, "card_hours": 0.07}, "searches, and other runs": {"core_hours": 1317.09, "card_hours": 0.34}}}